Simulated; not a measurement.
{"title": "Self-diffusion of Ir in IrSi, by Ir vacancies", "series": ["Guests in IrSi, on the Ir site"], "method": "Plane-wave PAW DFT in our DFT code, in a neutral periodic cell of the ideal crystal, of fixed size, at 0 K, with no zero-point energy or spin–orbit coupling. The learned potential PET-OMat-S 1.0 proposed starting structures, and gives none of the values. r²SCAN relaxed them with quicker settings: a 2×2×2 k-mesh, a smearing of 0.2 eV, coarser grids, larger cores for a host's late metals, and plane waves that fade out around 390 eV. r²SCAN's energies are single points at those structures, on a 6×6×5 mesh (interpolated from a coarser one) with that cutoff at 570 eV and a search for lower electronic and magnetic states, and are extrapolated from a smearing of 0.1 eV to none. PBEsol, RPBE and optB86b-vdW gave single points on the coarse mesh, with spin only where r²SCAN has moments and with those structures stretched to each one's own lattice, and take r²SCAN's correction for the mesh.", "search": "The potential found 13 forms and tried 55 paths between them. r²SCAN then made 14 relaxations, screened the saddles that could matter by single points, and made 9 climbing-image elastic bands, from bent starts. No saddle's vibrations were calculated. The search allows one vacancy, within 5.1 Å of the guest, and at most one host atom on a wrong site, so it leaves out clusters of vacancies. This is diffusion through the perfect lattice, while in a real film grain boundaries are often much faster.", "definitions": "The guest is one marked atom of the host's. The migration barrier is the highest saddle of the lowest path found on which the guest can travel without end, over the defect's lowest form. The activation energy also has the cost of making the vacancy. A removed host atom goes to a reservoir at either of two limits. Each is where the host meets that pure element (face-centred cubic Ir; diamond-cubic Si) or, if that comes first, where the other element's vacancies cost nothing. Each method has its own limits, which are named as in r²SCAN. These are outer bounds, which ignore antisites, the host's other compounds and any that the guest would form. A relaxation volume is by how much the defect would swell the crystal at a fixed shape (which the bulk modulus also assumes), and directions are on the conventional cell's three axes.", "known_errors": "Against measurements, the main method's activation energies with equilibrium vacancies, taken at a pure element's chemical potential or midway between the two and not at these records' narrower limits, were 51% off on average (2.25 eV, and at worst 101% too high, for Mo in MoSi₂) for 10 cases in TiC, ZrC, NbC, NiAl, MoSi₂, TiSi₂, CoSi₂ and TiN, and 9 were too high. That misses our mark for the values. The other functionals erred alike. The cell's size and the search's limits explain a part. The rest, which wasn't tested, is probably that real samples are off stoichiometry, and diffuse by clusters of defects or along boundaries. So diffusion in a real film may be many decades faster. The barrier wasn't checked apart from the other terms. In tests, a final mesh 1.6 times as dense moved 9 barriers by 0.01 eV on average (0.4% of their size, and 0.03 eV at most), and 21 vacancies' formation energies by 0.03 eV on average (1.4% of their size, and 0.13 eV at most). Cells of twice the size moved 14 barriers by 0.09 eV on average (3.0% of their size, and 0.39 eV at most), and 12 vacancies' formation energies by 0.07 eV on average (2.3% of their size, and 0.29 eV at most). VASP in our DFT code's place moved 7 barriers by 0.01 eV on average (0.3% of their size, and 0.02 eV at most), and 4 vacancies' formation energies by 0.01 eV on average (0.3% of their size, and 0.02 eV at most). The search can miss a lower path or form. Of 53 routes that a test searched again, twice as hard and with other potentials, 4 ended with a saddle or a resting form over 0.1 eV lower, and 2 with one that much higher, by up to 23% of the barrier. ", "doubts": ["Some of these results are doubtful; see the notes after them."], "host": {"name": "IrSi", "structure": "MnP type", "space_group": "Pnma (62)", "r²SCAN lattice constants, Å": [5.54, 3.259, 6.265], "r²SCAN bulk modulus, GPa": 242, "supercell": "96 sites, at least 11.61 Å from their images", "formation energy, eV per atom": {"r²SCAN": -0.73, "PBEsol": -0.73, "RPBE": -0.66, "optB86b-vdW": -0.65}, "r²SCAN mean Bader charges, e": {"Ir": -1.32, "Si": 1.32}, "r²SCAN chemical potentials, in eV from the pure elements'": {"Ir-rich": {"Ir": 0.0, "Si": -1.46}, "Si-rich": {"Ir": -1.46, "Si": 0.0}}}, "values": {"migration barrier, eV": {"r²SCAN": 2.95, "PBEsol": 3.01, "RPBE": 2.65, "optB86b-vdW": 2.65}, "vacancy's formation energy, eV": {"against pure Ir": {"r²SCAN": 1.83, "PBEsol": 1.8, "RPBE": 1.65, "optB86b-vdW": 1.65}, "Ir-rich": {"r²SCAN": 1.83, "PBEsol": 1.8, "RPBE": 1.65, "optB86b-vdW": 1.65}, "Si-rich": {"r²SCAN": 0.37, "PBEsol": 0.34, "RPBE": 0.32, "optB86b-vdW": 0.36}}, "activation energy with equilibrium vacancies, eV": {"Ir-rich": {"r²SCAN": 4.78, "PBEsol": 4.81, "RPBE": 4.3, "optB86b-vdW": 4.3}, "Si-rich": {"r²SCAN": 3.31, "PBEsol": 3.35, "RPBE": 2.97, "optB86b-vdW": 3.01}}, "directions": "That barrier is for travel in all three dimensions.", "agreement": "r²SCAN, PBEsol, RPBE and optB86b-vdW put the migration barrier from 2.65 to 3.01 eV, a spread of 12% of r²SCAN's value."}, "rates": {"about": "Each is log₁₀ of a rate in s⁻¹, as ν exp(−E/kT) with that functional's energy. ν is 2.9 THz, the frequency in a sine-shaped well of the limiting hop's r²SCAN height, length and mass. That leaves out the entropy and the number of equivalent hops, which can add two or more decades, and an error of 0.1 eV is 0.75 decades at 400 °C.", "one vacancy's passages over the highest saddle": {"100 °C": {"r²SCAN": -27.3, "PBEsol": -28.2, "RPBE": -23.3, "optB86b-vdW": -23.3}, "400 °C": {"r²SCAN": -9.6, "PBEsol": -10.1, "RPBE": -7.4, "optB86b-vdW": -7.4}, "800 °C": {"r²SCAN": -1.4, "PBEsol": -1.7, "RPBE": 0.0, "optB86b-vdW": 0.0}}}, "the lowest form, in r²SCAN": {"form": "The guest is on a site of Ir, 0.01 Å from its centre. Empty site: Ir (3.3 Å from the guest).", "guest's nearest atoms' distances, Å": {"Si": [2.38, 2.41, 2.44, 2.46, 2.51, 2.56], "Ir": [2.82, 2.84, 3.01, 3.04]}, "guest's Bader charge, e": -1.42, "guest's Bader volume, Å³": 20.1, "guest's moment, μB": 0.0, "relaxation volume, Å³": -3.9, "atoms around the guest (x y z from it, Å)": "Si -1.03 -1.63 1.39; Si -0.99 1.65 1.45; Si -1.76 -0.04 -1.69; Si 1.00 0.03 2.25; Si 1.70 -1.65 -0.83; Si 1.77 1.63 -0.88; Ir -2.77 0.02 0.56; Ir 2.78 0.00 0.58; Ir 0.00 1.57 -2.57; Ir -0.01 -1.68 -2.53; Ir 0.01 3.30 -0.02"}, "the highest saddle, in r²SCAN": {"on a hop in which": "an atom of Ir moves 2.93 Å", "that atom's nearest atoms' distances, Å": {"Si": [2.29, 2.31, 2.5, 2.67], "Ir": [2.74]}, "guest's nearest atoms' distances, Å": {"Si": [2.36, 2.39, 2.39, 2.47, 2.51, 2.65], "Ir": [2.85, 2.97, 3.02]}, "guest's Bader charge, e": -1.46, "guest's Bader volume, Å³": 20.4, "guest's moment, μB": 0.0, "relaxation volume, Å³": 1.5, "atoms around the guest (x y z from it, Å)": "Si -1.55 -0.17 -1.77; Si -1.18 1.45 1.49; Si -0.72 -1.91 1.25; Si 1.04 -0.03 2.24; Si 1.81 1.50 -0.87; Si 1.78 -1.81 -0.76; Ir 2.79 -0.10 0.60; Ir 0.02 1.56 -2.53; Ir 0.02 3.02 0.05; Ir 0.03 -1.92 -2.47; Ir -2.48 -0.62 1.98"}, "path": {"about": "Energies here are r²SCAN's with the quicker settings, over form A, which is the lowest with the final ones. These hops can be repeated without end, and each round advances the guest by 2.77 Å along [1 0 0] on average.", "forms": {"A": {"energy, eV": 0.0, "form": "The guest is on a site of Ir, 0.01 Å from its centre. Empty site: Ir (3.3 Å from the guest)."}, "B": {"energy, eV": 0.0, "form": "The guest is on a site of Ir, 0.02 Å from its centre. Empty site: Ir (4.3 Å from the guest)."}, "C": {"energy, eV": 0.0, "form": "The guest is on a site of Ir, 0.09 Å from its centre. Empty site: Ir (4.5 Å from the guest)."}, "D": {"energy, eV": 0.0, "form": "The guest is on a site of Ir, 0.08 Å from its centre. Empty site: Ir (2.7 Å from the guest)."}, "E": {"energy, eV": 0.0, "form": "The guest is on a site of Ir, 0.15 Å from its centre. Empty site: Ir (2.7 Å from the guest)."}, "F": {"energy, eV": 0.0, "form": "The guest is on a site of Ir, 0.02 Å from its centre. Empty site: Ir (4.5 Å from the guest)."}, "G": {"energy, eV": 0.0, "form": "The guest is on a site of Ir, 0.09 Å from its centre. Empty site: Ir (3.9 Å from the guest)."}}, "hops": [{"from": "A", "to": "B", "in which": "an atom of Ir moves 2.62 Å", "top, eV": 2.89}, {"from": "B", "to": "C", "in which": "an atom of Ir moves 2.93 Å", "top, eV": 2.97}, {"from": "C", "to": "D", "in which": "an atom of Ir moves 2.93 Å", "top, eV": 2.97}, {"from": "D", "to": "E", "in which": "the guest moves 2.62 Å", "top, eV": 2.88}, {"from": "E", "to": "F", "in which": "an atom of Ir moves 2.93 Å", "top, eV": 2.97}, {"from": "F", "to": "G", "in which": "an atom of Ir moves 2.62 Å", "top, eV": 2.88}, {"from": "G", "to": "C", "in which": "an atom of Ir moves 2.62 Å", "top, eV": 2.89}, {"from": "C", "to": "B", "in which": "an atom of Ir moves 2.93 Å", "top, eV": 2.97}, {"from": "B", "to": "A", "in which": "an atom of Ir moves 2.62 Å", "top, eV": 2.89}]}, "notes_on_the_results": {"doubts": ["A host atom's hop limits the path, and atoms can take wrong sites well under its top. Cycles with two host atoms on wrong sites weren't tried, so the barrier is an upper bound."]}, "run_times": ["r²SCAN relaxation of the perfect supercell, in our DFT code (96 atoms): 40 s on 16 vCPUs (AMD EPYC).", "r²SCAN single points at the full cutoff, on the fine mesh with a search for lower electronic states, and on the coarse mesh, in our DFT code, 9 runs (95 to 96 atoms): 28 to 52 s each on one H100.", "single points in PBEsol, RPBE, optB86b-vdW, in our DFT code, 3 runs (95 to 96 atoms): 10 to 63 s each on one H100.", "relaxations of a reference crystal or molecule in each functional, in our DFT code, 6 runs (1 to 8 atoms): 8 to 105 s each on 8 vCPUs (AMD EPYC).", "a search for forms and paths with the learned potential PET-OMat-S 1.0, which only proposes structures (95 atoms): 516 s on 8 vCPUs (AMD EPYC).", "a stretch of the search for the lowest path, which is many r²SCAN relaxations and elastic bands, in our DFT code (95 atoms): 136 s on one H100.", "a search for single sites' forms with the learned potential PET-OMat-S 1.0, which only proposes structures (95 atoms): 237 s on 4 vCPUs (Intel Xeon).", "r²SCAN relaxations of one site, in our DFT code (95 atoms): 61 s on 8 vCPUs (AMD EPYC)."]}